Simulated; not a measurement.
{"formula": "CuV3(PO4)6", "space_group": "R3", "property": "relaxed structure and formation energy", "method": {"name": "r²SCAN", "program": "dft", "known_error": "On oxides and halides in our tests, it missed measured formation enthalpies by 0.07 eV per atom and volumes by 1% on average. Its competing phases and elements may have used one too. Put on one zero, their energies agreed within 0.13 meV per atom in nine of ten, but about one magnetic run in fifty ended in another state."}, "notes": ["The hull is built from a list of measured and predicted phases of these elements, in the same method. Most of those were relaxed by a learned potential and then loosely by DFT, which in a few left the potential's cell as it was.", "In our tests the cohesive energies of 22 transition metals missed by 0.4 eV per atom on average, and a compound carries its elements' errors in proportion.", "A label such as V1 counts that element's sites, in the structure's order.", "The formation energy is relative to fcc Cu, bcc V, black P (measured enthalpies usually start from red P or else from white P, which lies higher) and O₂ molecules.", "Our list of phases has no other structure of this formula, so none was compared.", "The relaxed crystal is itself among the listed phases, one from the Materials Project.", "Its gap is called direct or indirect in the zone of the magnetic cell, which is twice as large as the crystal's primitive cell and folds its bands.", "r²SCAN can choose the wrong magnetic order, or give one to a crystal that really has none."], "caution": "Some of these results are doubtful; see the notes after them.", "values": {"formation_energy_eV_per_atom": -2.203, "energy_above_hull_meV_per_atom": 41, "cohesive_energy_eV_per_atom": 5.33, "band_gap_eV": 1.34, "gap_is_direct": true, "least_direct_gap_eV": 1.34, "density_g_per_cm3": 3.1, "volume_Å3_per_atom": 12.39, "magnetic_order": "antiferromagnetic", "kind_of_order_is_decided_in_this_method": true, "net_moment_μB_per_formula_unit": 0.0, "dimensions_of_bonding": 3, "is_polar": true, "nearest_neighbours_Å": {"P–O": 1.5, "V–O": 1.81, "Cu–O": 1.94}, "neighbours": {"Cu": "6 O (3 at 1.94 and 3 at 1.97 Å) [CuO₆ octahedron]", "V1, V2 and V3": "6 O at 1.81 to 1.90 Å [VO₆ octahedron, angles 88 to 94°]", "P1 and P2": "4 O at 1.50 to 1.55 Å", "O1, O2, O3, O5, O6 and O7": "1 P at 1.53 to 1.55 Å and 1 V at 1.81 to 1.90 Å (P–O–V 144 to 157°)", "O4 and O8": "1 P at 1.50 to 1.51 Å and 1 Cu at 1.94 to 1.97 Å (P–O–Cu 137 to 139°)"}, "lowest_mixture_of_other_formulas": [{"formula": "VO(PO4)", "space_group": "P4/n", "share_of_atoms": 0.618, "formation_energy_eV_per_atom": -2.433, "structure_is_from": "the Materials Project"}, {"formula": "CuP4O11", "space_group": "P-1", "share_of_atoms": 0.235, "formation_energy_eV_per_atom": -2.038, "structure_is_from": "the Materials Project"}, {"formula": "CuP2O6", "space_group": "C2/c", "share_of_atoms": 0.132, "formation_energy_eV_per_atom": -1.973, "structure_is_from": "the Materials Project"}, {"formula": "O2", "space_group": "C2/m", "share_of_atoms": 0.015, "formation_energy_eV_per_atom": -0.028, "structure_is_from": "the Materials Project"}], "energy_above_that_mixture_meV_per_atom": 41}, "structure": {"cell": {"a": 8.246, "c": 21.459}, "sites": [["Cu", "3a", 0, 0, 0.0019], ["V", "3a", 0, 0, 0.2203], ["V", "3a", 0, 0, 0.4972], ["V", "3a", 0, 0, 0.7148], ["P", "9b", 0.0046, 0.2812, 0.1063], ["P", "9b", 0.0014, 0.7203, 0.6083], ["O", "9b", -0.0107, 0.8127, 0.5477], ["O", "9b", 0.0686, 0.2131, 0.7608], ["O", "9b", -0.0048, 0.8175, 0.2684], ["O", "9b", 0.0812, 0.2224, 0.0527], ["O", "9b", 0.1428, 0.4922, 0.116], ["O", "9b", 0.1924, 0.7333, 0.3296], ["O", "9b", 0.1556, 0.4758, 0.834], ["O", "9b", 0.1952, 0.7503, 0.6149]], "relaxed_in": "r²SCAN", "before_relaxation": {"source": "a calculated one from the Materials Project", "space_group": "R3", "cell": {"a": 8.512, "c": 21.605}, "sites": [["Cu", "3a", 0, 0, 0], ["V", "3a", 0, 0, 0.2182], ["V", "3a", 0, 0, 0.4976], ["V", "3a", 0, 0, 0.717], ["P", "9b", 0.0004, 0.2811, 0.1063], ["P", "9b", 0.0035, 0.7187, 0.6071], ["O", "9b", 0.0192, 0.8309, 0.5488], ["O", "9b", 0.0293, 0.1928, 0.766], ["O", "9b", 0.0343, 0.8393, 0.2656], ["O", "9b", 0.0428, 0.2142, 0.0473], ["O", "9b", 0.1636, 0.4763, 0.1164], ["O", "9b", 0.1682, 0.6982, 0.3317], ["O", "9b", 0.1686, 0.4702, 0.8312], ["O", "9b", 0.1706, 0.7002, 0.6089]]}}, "notes_on_the_results": {"notes": ["DFT reaches this structure both by itself and after a learned potential has taken the relaxation's first steps. No distortion of lower symmetry was looked for, except any that an order of spins or orbitals brings, so the crystal may be unstable against one.", "Through its 6 O, Cu shares corners with 6 P. Through its 6 O, each V shares corners with 6 P. Through its 4 O, each P shares corners with 1 Cu and 3 V.", "Without a U, the gap in r²SCAN of a compound with moments on an open d shell can be several times too narrow."]}, "run_times": {"relaxation_and_ground_state": ["The learned potential PET-OMat, first guess at the structure, which DFT may not use (34 atoms): 24 s on 4 vCPUs (AMD EPYC).", "r²SCAN single point, 9 runs (spin-polarised): from 14 s (34 atoms, 3×3×3 k-mesh) to 58 s (68 atoms, 49 k-points) on 16 vCPUs (AMD EPYC), summing to 4.0 min.", "r²SCAN single point (34 atoms, 3×3×3 k-mesh, light settings): 15 s on 4 vCPUs (AMD EPYC).", "r²SCAN relaxation, 2 runs (34 atoms, 3×3×3 k-mesh, spin-polarised): 29 s (8 steps) and 33 s (9 steps) on 16 vCPUs (AMD EPYC).", "r²SCAN single point (68 atoms, 49 k-points, spin-polarised): 3.6 min on 16 vCPUs (AMD EPYC).", "r²SCAN single point with band energies, 2 runs (68 atoms, 49 k-points, spin-polarised): 1.9 min (bands at 25 k-points) and 2.0 min (bands at 30 k-points) on 16 vCPUs (AMD EPYC).", "Together these used 3.4 vCPU-hours."]}}